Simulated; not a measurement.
{"formula": "CuSbSe3", "space_group": "Cmc2_1", "property": "band gap", "method": {"name": "HSE06, without phonons or spin–orbit coupling", "program": "dft", "known_error": "In our tests HSE06 closed several narrow gaps, of up to 0.3 eV, and an optical one of 0.75 eV. A zero can also be false where the real crystal has a lower symmetry."}, "notes": ["The calculation keeps the crystal's symmetry, so it could miss a gap that needs orbitals or charges to order, or atoms to pair."], "values": {"band_gap_eV": 0.0, "band_gap_with_spin_orbit_eV": null}, "structure": {"cell": {"a": 3.944, "b": 19.008, "c": 6.406}, "sites": [["Cu", "4a", 0, 0.1211, 0], ["Sb", "4a", 0, 0.3461, 0.0398], ["Se", "4a", 0, 0.0818, 0.3448], ["Se", "4a", 0, 0.2237, 0.7892], ["Se", "4a", 0, 0.4332, 0.3574]], "relaxed_in": "r²SCAN+rVV10", "starting_structure": "a calculated one from the Alexandria database"}, "ground_state": {"method": "r²SCAN+rVV10", "program": "dft", "energy_above_hull_meV_per_atom": 107, "band_gap_eV": 0.0, "band_gap_with_spin_orbit_eV": 0.0, "magnetic_order": "none"}, "notes_on_the_results": {"notes": ["HSE06 with spin–orbit coupling wasn't run, since so plain a metal would have no gap with it either."]}, "run_times": {"this_property": ["HSE06 single point with band energies (10 atoms, 100 k-points, bands at 11 k-points): 78 s on 16 vCPUs (AMD EPYC).", "HSE06 single point (10 atoms, 100 k-points): 39 s on 16 vCPUs (AMD EPYC).", "Together these used 31 vCPU-minutes."]}}